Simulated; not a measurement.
{"formula": "Na5TaO5", "space_group": "C2/c", "property": "effective masses", "method": {"name": "r²SCAN without spin–orbit coupling or phonons, as the bare bands' conductivity masses, averaged over each edge's carriers at 300 K", "program": "Our DFT code and BoltzTraP2 26.3.1", "known_error": "We have no test on bands as narrow as its holes', whose masses depend strongly on the functional, and whose real carriers often hop as small polarons, while in our tests the electrons' masses of 12 semiconductors were 8% off HSE06's."}, "notes": ["A carrier's mass is the harmonic mean over directions.", "The distance to the next band is the least at one k-point, among the states within 0.1 eV of the edge.", "The remaining notes are on the crystal's structure and ground state.", "In a wide-gap oxide of Ti, V, Nb, Ta, Mo or W, the gap in r²SCAN is typically 0 to 15% below the measured edge of absorption, by our tests."], "structure": {"cell": {"a": 6.264, "b": 10.199, "c": 9.984, "beta": 106.72}, "sites": [["Na", "4e", 0, 0.1699, 0.25], ["Na", "8f", 0.166, 0.3413, 0.0786], ["Na", "8f", 0.1705, 0.1147, 0.5492], ["Ta", "4e", 0, 0.5922, 0.25], ["O", "4e", 0, 0.4067, 0.25], ["O", "8f", 0.1318, 0.3286, 0.6182], ["O", "8f", 0.2033, 0.1068, 0.1047]], "relaxed_in": "r²SCAN", "starting_structure": "a calculated one from the Materials Project"}, "values": {"electron_mass_mₑ": 0.54, "electron_masses_by_direction_mₑ": {"along b": 0.5, "at 10° from [101]": 0.56, "at 17° from [10−1]": 0.58}, "electron_density_of_states_mass_mₑ": 0.54, "effective_density_of_conduction_states_at_300_K_per_cm3": 9.9e+18, "conduction_bottom_at": "Γ", "distance_to_the_next_conduction_band_eV": 0.89, "hole_mass_mₑ": 10, "hole_masses_by_direction_mₑ": {"at 7° from the normal to the bc plane": 4.7, "at 7° from c": 20, "along b": 37}, "hole_density_of_states_mass_mₑ": 11, "effective_density_of_valence_states_at_300_K_per_cm3": 8.6e+20, "valence_top_at": "Γ", "distance_to_the_next_valence_band_eV": 0.0}, "ground_state": {"method": "r²SCAN", "program": "our DFT code", "energy_above_hull_meV_per_atom": 0, "magnetic_order": "none"}, "notes_on_the_results": {"notes": ["The remaining notes are on the crystal's structure and ground state.", "An estimate puts this formula's other structure higher. It rests on a stored DFT result in ABINIT's r²SCAN, shifted by a fit to the scale of our DFT code's r²SCAN. Only the shift depends on a structure that a learned potential relaxed."]}, "run_times": {"this_property": ["Our DFT code, r²SCAN single point with band energies, 5 runs (22 atoms, 45 k-points): from 14 s (bands at 60 k-points) to 23 s (bands at 320 k-points) on 16 vCPUs (AMD EPYC), summing to 96 s.", "BoltzTraP2, band interpolation and Boltzmann transport (22 atoms, 6 bands, 448 irreducible k-points): 8 s on 4 vCPUs (AMD EPYC).", "Together these used 26 vCPU-minutes."]}}